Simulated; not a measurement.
{"formula": "Ba2V4Te3O18", "space_group": "C2/c", "property": "relaxed structure and ground state", "method": {"name": "rev-vdW-DF2", "program": "VASP 6.6.1", "in_general": "The crystal is relaxed with density functional theory in VASP, a plane-wave PAW code, using rev-vdW-DF2, a nonlocal van der Waals functional, with spin. DFT starts from a learned potential's guess (PET-MAD or PET-OMat) where that lies near the starting structure, and from the starting structure too where the guess goes far. A few collinear magnetic orders are tried wherever a moment survives, and the relaxation keeps the starting symmetry unless such an order lowers it. All this is at 0 K, for perfectly ordered crystals, without zero-point energy, spin–orbit coupling or a Hubbard U. VASP gives the energies, forces and stresses, and our own optimiser moves the atoms and the cell, with the stress corrected for the finite cutoff."}, "structure": {"cell": {"a": 19.985, "b": 5.576, "c": 14.763, "beta": 98.98}, "sites": [["Ba", "8f", 0.1639, 0.067, 0.2923], ["V", "8f", 0.0168, 0.1045, 0.101], ["V", "8f", 0.2253, 0.0172, 0.0864], ["Te", "4e", 0, 0.6224, 0.25], ["Te", "8f", 0.1111, 0.4127, 0.9684], ["O", "8f", 0.0261, 0.1874, 0.9826], ["O", "8f", 0.0443, 0.1453, 0.6841], ["O", "8f", 0.0559, 0.2219, 0.3777], ["O", "8f", 0.0774, 0.2913, 0.1508], ["O", "8f", 0.0924, 0.3227, 0.8418], ["O", "8f", 0.168, 0.1257, 0.9858], ["O", "8f", 0.1915, 0.1998, 0.64], ["O", "8f", 0.1953, 0.4063, 0.4365], ["O", "8f", 0.2373, 0.2416, 0.1613]], "relaxed_in": "rev-vdW-DF2", "starting_structure": "a measured one from the Crystallography Open Database", "before_relaxation": {"space_group": "C2/c", "cell": {"a": 19.81, "b": 5.619, "c": 14.817, "beta": 98.87}, "sites": [["Ba", "8f", 0.164, 0.0646, 0.2953], ["V", "8f", 0.0176, 0.0934, 0.1012], ["V", "8f", 0.2258, 0.0166, 0.0868], ["Te", "4e", 0, 0.6253, 0.25], ["Te", "8f", 0.1101, 0.3997, 0.9691], ["O", "8f", 0.0253, 0.1855, 0.9816], ["O", "8f", 0.0456, 0.155, 0.6861], ["O", "8f", 0.0528, 0.2106, 0.3734], ["O", "8f", 0.0802, 0.2718, 0.1486], ["O", "8f", 0.0906, 0.3262, 0.8438], ["O", "8f", 0.1667, 0.1241, 0.9864], ["O", "8f", 0.1944, 0.2002, 0.6409], ["O", "8f", 0.1944, 0.4144, 0.4371], ["O", "8f", 0.237, 0.2387, 0.1606]]}}, "values": {"volume_Å3_per_atom": 15.05, "density_g_per_cm3": 4.7, "formation_energy_eV_per_atom": -2.226, "band_gap_eV": 2.77, "least_direct_gap_eV": 2.83, "magnetic_order": "none"}, "measured": ["Measured at an unlisted temperature: a = 19.810 Å, b = 5.619 Å, c = 14.817 Å and β = 98.87° (Liang et al., Journal of Solid State Chemistry, 2017; COD 1560485). The relaxed volume is 0.3% smaller. In the measured cell, the relaxed fractional coordinates put every atom within 0.13 Å of its measured place."], "notes_on_the_results": {"notes": ["Relaxed Ba₂V₄Te₃O₁₈: space group C2/c, 54 atoms in the primitive cell, 15.05 Å³ per atom, 4.70 g/cm³", "Neighbours: Ba has 10 O at 2.69 to 3.19 Å [1 more O at 3.81 Å]. V1 has 5 O (4 at 1.67 to 1.88 and 1 at 2.14 Å) [distorted VO₅ square pyramid]. V2 has 4 O at 1.65 to 1.83 Å [VO₄ tetrahedron, uneven bonds, angles 105 to 115°]. Te1 and Te2 have 4 O at 1.91 to 2.15 Å. O1 has 2 V at 1.84 and 2.14 Å and 1 Te at 2.15 Å. O2, O6 and O8 have 1 V at 1.78 to 1.88 Å, 1 Te at 1.92 to 2.08 Å (V–O–Te 131 to 136°) and 1 Ba at 2.84 to 3.04 Å. O3 and O4 have 1 V at 1.67 to 1.68 Å and 1 Ba at 2.79 to 2.80 Å. O5 has 2 Te at 1.91 and 2.14 Å (127° apart) and 1 Ba at 2.76 Å. O7 has 1 V at 1.65 Å and 2 Ba at 2.82 and 3.19 Å. O9 has 1 V at 1.66 Å and 2 Ba at 2.69 and 2.78 Å. The shortest V–V distance is 3.17 Å and Ba–V 3.46 Å.", "DFT ends in this structure both from the starting structure and from a learned potential's guess.", "Formation energy: −2.226 eV per atom, from bcc Ba (space group Im-3m), bcc V (space group Im-3m), trigonal Te (space group P3_121) and O₂ molecules.", "Magnetism: no moments survive from a start with parallel spins.", "Band gap (rev-vdW-DF2): 2.77 eV, indirect, from the zone-boundary point k = (1, 0, 0) to Γ. The least direct gap is 2.83 eV, at a point near k = (0.42, 0.23, 0.08). Here k is in the reciprocal axes of the conventional cell."]}, "run_times": {"this_calculation": ["The learned potential PET-OMat, first guess at the structure, which DFT may not use (54 atoms): 11 s on 4 vCPUs (Intel Xeon).", "VASP, rev-vdW-DF2 single point, 3 runs (54 atoms): from 12 min (10 k-points, spin-polarised, light settings) to 23 min (36 k-points) on 32 vCPUs, summing to 52 min.", "The learned potential PET-OMat, finite-difference Hessian to precondition DFT's relaxation, 2 runs (54 atoms): 15 to 17 s each on 4 vCPUs.", "VASP, rev-vdW-DF2 relaxation, 2 runs (54 atoms, 7 steps): 27 min (9 k-points) and 44 min (10 k-points) on 32 vCPUs (Intel Xeon).", "VASP, rev-vdW-DF2 single point with band energies (54 atoms, 15 k-points, bands at 79 k-points): 67 min on 32 vCPUs (Intel Xeon).", "Together these used 102 vCPU-hours."]}}